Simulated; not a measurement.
{"formula": "Li2SnGeBr6", "space_group": "R3", "property": "orbital make-up of the electronic states", "method": {"name": "r²SCAN+rVV10, with Löwdin's projections of the states", "program": "our DFT code", "known_error": "In our tests on 61 crystals, our DFT code and VASP agreed within 0.05 eV on a centre and 1 point on a share nine times in ten, but another choice of orbitals often changes a share by 10 to 60% of itself, and typically moves a centre by 0.1 eV, or by 0.3 for an early metal's d and 0.7 for a metal's p."}, "notes": ["Our DFT code projects the states on free atoms' orbitals, made orthogonal by Löwdin's method, and our own script averages over energy, so counts and shares are approximate.", "A shell's centre is the mean energy of the middle 80% of its filled states, over all its element's atoms, and its marks are the means around their 10% and 90% points. Its count includes its share of the bonds, so a formally empty shell has one too.", "Energies are from the valence-band top, and states are counted down to −17 eV. A shell may have gaps between its marks, so its centre is a mean and needn't be a level. Weight in a distant band can pull a mark far out, and the centre too.", "The shares of the highest filled and the lowest empty state are means over any states that are degenerate with them. Those within 0.3 eV can differ, since a flatter band nearby can outweigh that state.", "The rest of the states lies in shells that aren't named, such as most elements' outer s, or in no orbital, as between the atoms. Most metals' empty p shells aren't projected on, so their neighbours' counts and shares take in part of that weight.", "These states are calculated without spin–orbit coupling, which would split Br 4p and Sn 5p.", "The remaining notes are on the crystal's structure and ground state.", "The gap of a halide in r²SCAN+rVV10 is typically 25 to 35% too narrow, by our tests."], "structure": {"cell": {"a": 7.148, "c": 19.226}, "sites": [["Li", "3a", 0, 0, 0], ["Li", "3a", 0, 0, 0.4879], ["Sn", "3a", 0, 0, 0.1811], ["Ge", "3a", 0, 0, 0.669], ["Br", "9b", 0.0108, 0.3885, 0.7563], ["Br", "9b", 0.0116, 0.599, 0.2569]], "relaxed_in": "r²SCAN+rVV10", "starting_structure": "a calculated one from the Alexandria database"}, "values": {"filled_shells": {"Sn 5s": {"electrons_per_atom": 1.9, "centre_eV": -4.8, "lower_mark_eV": -7.1, "upper_mark_eV": -0.3}, "Sn 5p": {"electrons_per_atom": 1.5, "centre_eV": null, "lower_mark_eV": null, "upper_mark_eV": -1.2}, "Ge 4s": {"electrons_per_atom": 1.9, "centre_eV": -6.09, "lower_mark_eV": -9.2, "upper_mark_eV": -0.5}, "Ge 4p": {"electrons_per_atom": 1.7, "centre_eV": null, "lower_mark_eV": null, "upper_mark_eV": -1.3}, "Br 4p": {"electrons_per_atom": 5.4, "centre_eV": -2.17, "lower_mark_eV": -3.9, "upper_mark_eV": -0.9}}, "shares_within_0.3_eV_of_the_valence_band_top_percent": {"Br 4p": 67, "Sn 5s": 21, "Sn 5p": 5, "Ge 4s": 4, "Ge 4p": 2, "the rest": 1}, "shares_within_0.3_eV_of_the_conduction_band_bottom_percent": {"Ge 4p": 38, "Sn 5p": 37, "Br 4p": 14, "the rest": 11}, "shares_of_the_highest_filled_state_percent": {"Br 4p": 61, "Sn 5s": 15, "Ge 4s": 10, "Sn 5p": 7, "Ge 4p": 5, "the rest": 1}, "shares_of_the_lowest_empty_state_percent": {"Sn 5p": 39, "Ge 4p": 38, "Br 4p": 12, "the rest": 12}}, "ground_state": {"method": "r²SCAN+rVV10", "program": "our DFT code", "energy_above_hull_meV_per_atom": 24, "magnetic_order": "none"}, "notes_on_the_results": {"notes": ["Part of Sn 5p lies far down, among the s bands, which pull its lower mark down to −13.5 eV, and can pull its centre too, which comes out at −3.83 eV, so neither is given as a value.", "Part of Ge 4p lies far down, among the s bands, which pull its lower mark down to −13.4 eV, and can pull its centre too, which comes out at −4.00 eV, so neither is given as a value."]}, "run_times": {"this_property": ["Our DFT code, r²SCAN+rVV10 single point with density of states (10 atoms, 5×5×5 k-mesh, 10×10×10 k-mesh for the density of states): 48 s on 16 vCPUs (Intel Xeon)."]}}